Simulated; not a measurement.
{"formula": "CaRh3Ge7", "space_group": "R-3c", "property": "Bader charges", "method": {"name": "r²SCAN, with Bader's analysis of the density", "program": "our DFT code", "known_error": "In our tests on over 100 crystals, our DFT code's and VASP's mean charges of an element differed by 0.01 e in the median, and by about 0.3 e at most, in perchlorates, where our DFT code's match a calculation with all the electrons."}, "notes": ["Sites are numbered by element in the order of the structure's list, and are given only where an element's atoms differ by 0.05 e or more.", "A Bader charge is not an oxidation state: in a salt it's usually smaller, and in an alloy it also counts how the atoms share the space.", "Our own script averages the atoms' charges, and gives any maximum of the density on a bond between two like atoms of a non-metal or metalloid to those atoms.", "Electrons between the atoms, as in an electride, count as an atom's unless the density has a maximum there."], "structure": {"cell": {"a": 7.878, "c": 20.66}, "sites": [["Ca", "6b", 0, 0, 0], ["Rh", "18e", 0.3182, 0, 0.25], ["Ge", "6a", 0, 0, 0.25], ["Ge", "36f", 0.0139, 0.2087, 0.136]], "relaxed_in": "r²SCAN", "starting_structure": "a calculated one from the Alexandria database"}, "values": {"mean_charges_e": {"Ca": 1.41, "Rh": -0.71, "Ge": 0.1}, "charges_of_unlike_sites_e": {"Ge1": 0.23, "Ge2": 0.08}, "mean_basin_volumes_Å3": {"Ca": 12.8, "Rh": 18.8, "Ge": 16.5}}, "ground_state": {"method": "r²SCAN", "program": "our DFT code", "energy_above_hull_meV_per_atom": 33, "magnetic_order": "none"}, "run_times": {"this_property": ["Our DFT code, r²SCAN single point with Bader charges (22 atoms, 320 k-points): 34 s on 16 vCPUs (Intel Xeon)."]}}